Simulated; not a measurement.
{"formula": "Ti3Bi2", "space_group": "R-3m", "property": "surface energy and work function", "of": {"face": "(0 0 0 1)", "terminations": ["2 Bi, with Bi at 2.07 Å beneath it as cut", "Bi, with 3 Ti at 0.31 Å beneath it as cut"]}, "method": {"name": "r²SCAN on a slab", "program": "dft", "known_error": "In our r²SCAN tests on four faces of Fe and Ni, work functions were 0.25 to 1.0 eV too low, and Fe's mean surface energy matched measurement; other magnets' are untested."}, "notes": ["The slab was started in the crystal's magnetic order, and no other was tried at the face.", "The surface stress is rough: in our test on one face of a metal, it went from 0.8 to 1.9 N/m with the mesh and the thickness.", "The moments are sizes, for each element's outermost atoms, however deep those lie. Each is within a sphere whose radius is about 0.4 of its atom's shortest bond, so a change in that bond at the face changes the value by that alone.", "The cut breaks 19.4 Ti–Bi (2.89 to 2.96 Å) bonds per nm², for the two new faces together.", "The slab's two sides differ, so its energy and stress are their means, and any pair of numbers is in the order of the terminations.", "The slab is bare and stoichiometric. A learned potential (PET-OMat) chose its cut and starting positions, from which r²SCAN relaxed it, with its middle held. A reconstruction may have been missed, and no other thickness was tried.", "The values leave out spin–orbit coupling."], "caution": "The crystal's structure or ground state is in some doubt; see the notes after the results.", "values": {"mean_surface_energy_J_per_m2": 0.83, "work_function_eV": [4.61, 3.72], "mean_tensile_surface_stress_averaged_over_directions_N_per_m": 1.5, "outer_atoms_move_out_from_slab_middle_A": [{"Bi": 0.13}, {"Bi": 0.15}], "moment_within_spheres_of_topmost_atoms_μB": [{"Ti": 0.69}, {"Ti": {"least": 0.42, "greatest": 1.19}}], "their_moment_within_spheres_in_the_crystal_μB": [{"Ti": {"least": 0, "greatest": 0.69}}, {"Ti": {"least": 0, "greatest": 0.69}}]}, "structure": {"cell": {"a": 5.98, "c": 20.895}, "sites": [["Ti", "18h", 0.1644, 0.8356, 0.2196], ["Bi", "6c", 0, 0, 0.0991], ["Bi", "6c", 0, 0, 0.3332]], "relaxed_in": "r²SCAN", "starting_structure": "a calculated one, made by putting other elements into a structure from the Materials Project or the Crystallography Open Database and relaxing it with the learned potential PET-OMat", "slab": {"atoms": 20, "thickness_A": 13.9, "surface_cell": {"a": 5.94, "b": 6.0, "gamma": 119.7}}}, "ground_state": {"method": "r²SCAN", "program": "dft", "energy_above_hull_meV_per_atom": 20, "magnetic_order": "antiferromagnetic"}, "notes_on_the_results": {"notes": ["The remaining notes are on the crystal's structure and ground state.", "Only some starts reach its moments, and DFT often gives such a metal moments that the real one lacks, so this one's may not be real.", "In its magnetic order, a distortion strains the crystal by up to 1.0% and shifts atoms by up to 0.08 Å, which is averaged out in the structure that is given."]}, "run_times": {"this_property": ["The learned potential PET-OMat, first guess at the structure, which DFT may not use (10 atoms): 8 s on 4 vCPUs (Intel Xeon).", "The learned potential PET-OMat, screening and relaxations of candidate slabs, 3 runs (at most 96 atoms): from 30 s (1 face) to 2.3 min (12 faces) on 16 vCPUs (Intel Xeon), summing to 3.4 min.", "r²SCAN relaxation in a fixed cell, 4 runs (spin-polarised, cell with vacuum): from 4.3 min (20 atoms, 49 k-points, 5 steps) to 14 min (30 atoms, 35 k-points, 9 steps) on 16 vCPUs, summing to 30 min.", "r²SCAN single point, 3 runs (spin-polarised, cell with vacuum): from 11 s (40 atoms, 60 k-points) to 16 s (30 atoms, 70 k-points) on one H100 GPU, summing to 38 s.", "r²SCAN single point, 2 runs (10 atoms, spin-polarised): 3.7 min (10×10×10 k-mesh) and 9.7 min (910 k-points) on 4 vCPUs (Intel Xeon 6975P-C).", "r²SCAN single point, 3 runs (spin-polarised): from 2.1 min (20 atoms, 600 k-points) to 3.1 min (10 atoms, 980 k-points) on 16 vCPUs, summing to 8.1 min.", "Together these used 12 vCPU-hours and 38 s of an H100.", "These runs were for 4 cuts of its faces together."]}}